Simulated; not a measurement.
{"formula": "YAuZnIn", "space_group": "F-43m", "property": "Mössbauer parameters", "of": {"nucleus": "197Au"}, "method": {"name": "r²SCAN", "program": "dft", "known_error": "In our tests on ten salts, and no alloy, its splittings missed the measured ones by 0.4 mm/s on average, and by as much where they were small."}, "notes": ["The parameters are for atoms at rest. They are calculated with harder PAW data than usual. Velocities are for the γ ray of 77.3 keV.", "The line was fitted to shifts from −1.47 to +2.45 mm/s, so one outside that range may be further off.", "The values leave out spin–orbit coupling."], "values": {"sites": {"Au": {"isomer_shift_mm_per_s": null, "quadrupole_splitting_mm_per_s": 0}}}, "structure": {"cell": {"a": 6.882}, "sites": [["Y", "4a", 0, 0, 0], ["Au", "4c", 0.25, 0.25, 0.25], ["Zn", "4d", 0.75, 0.75, 0.75], ["In", "4b", 0.5, 0.5, 0.5]], "relaxed_in": "r²SCAN", "starting_structure": "a calculated one from the Alexandria database"}, "ground_state": {"method": "r²SCAN", "program": "dft", "energy_above_hull_meV_per_atom": 95, "magnetic_order": "none"}, "notes_on_the_results": {"notes": ["At Au the isomer shift comes out as +4.45 mm/s.", "By Löwdin's projections, Au's d orbitals hold 9.62 electrons. These counts move charge from anions to cations, so they compare only between sites with like neighbours, and to about 0.03 electron.", "The isomer shift is against a source in Pt, from the density at the nucleus by a straight line that is fitted to the measured shifts of 12 sites. It misses those by nearly a fifth of their range, so the shift isn't given as a value."]}, "run_times": {"this_property": ["r²SCAN single point with electric field gradients, 2 runs (4 atoms, 800 eV cutoff): 36 s (17×17×17 k-mesh) and 74 s (23×23×23 k-mesh) on 4 vCPUs (AMD EPYC).", "r²SCAN single point (4 atoms, 14×14×14 k-mesh): 15 s on 4 vCPUs (AMD EPYC).", "Together these used 8.3 vCPU-minutes."]}}